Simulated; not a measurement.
{"formula": "Bi5Nb3O15", "space_group": "Pnc2", "property": "vacancy", "of": {"defect": "Bi vacancy", "charge": 0}, "method": {"name": "r²SCAN+rVV10 supercell, relaxed in a fixed cell", "program": "dft", "known_error": "In 25 pure metals the vacancy's energy was 0.3 eV from the measured one on average and up to 1.1 eV off, and five vacancies other than O's in compounds with a gap were 0.2 to 1.1 eV too low; no alloy or metallic compound was checked, and of magnetic compounds only two oxides, whose O vacancies were 0.3 and 0.9 eV too high."}, "notes": ["Only the neutral defect was calculated, though in a crystal with a gap a charged one may cost less.", "An element's sites are numbered in the order in which the structure lists them.", "The values leave out spin–orbit coupling.", "The remaining notes are on the crystal's structure and ground state.", "The gap in r²SCAN+rVV10 is typically 20 to 30% too narrow, by our tests."], "values": {"formation_energy_with_its_atom_put_in_its_element_eV": null, "element_as": null, "change_of_net_moment_muB": null}, "structure": {"cell": {"a": 21.428, "b": 5.459, "c": 5.53}, "sites": [["Bi", "2a", 0, 0, 0], ["Bi", "4c", 0.257, 0.0097, 0.0581], ["Bi", "4c", 0.3765, 0.5206, 0.0155], ["Nb", "2b", 0.5, 0, 0.0751], ["Nb", "4c", 0.1093, 0.0004, 0.5808], ["O", "2a", 0, 0, 0.6177], ["O", "4c", 0.0904, 0.771, 0.8681], ["O", "4c", 0.0885, 0.2445, 0.853], ["O", "4c", 0.1919, 0.0082, 0.5864], ["O", "4c", 0.3063, 0.7496, 0.3251], ["O", "4c", 0.3084, 0.2444, 0.3134], ["O", "4c", 0.4117, 0.5922, 0.6356], ["O", "4c", 0.4804, 0.2458, 0.3635]], "relaxed_in": "r²SCAN+rVV10", "starting_structure": "a calculated one from the Materials Project"}, "ground_state": {"method": "r²SCAN+rVV10", "program": "dft", "energy_above_hull_meV_per_atom": 14, "magnetic_order": "none"}, "notes_on_the_results": {"notes": ["Its energy isn't settled. The crystal itself has a lower form, into which the defect lets it relax. With the atom put back, the supercell of 184 atoms relaxes to 11 meV per atom under the crystal, or 2.06 eV in all. There O has moved furthest, by 0.42 Å, and to within 0.1 Å the space group is Pc. In a supercell of 184 atoms that repeats every 11.1 Å, the calculation gave 6.02 eV for the vacancy on Bi2, against rhombohedral Bi (space group R-3m). The vacancy is set against the supercell relaxed without it, which lies 2.06 eV under the undistorted crystal. The cell's net moment changed by 1.00 μB. A lone vacancy's energy in this crystal may be very different, so nothing here counts as a value. A learned potential (PET-OMat) finds the crystal itself ready to distort, as DFT does, so DFT started from the undistorted crystal. There was no general search for other minima, and one may be lower. 15 further starting structures for DFT, on two of the sites, had a new bond between two of the vacancy's anions, or one anion moved into the empty site. One of the first kind gave the lowest form. Its lead over the other forms may include the crystal's own gain. Such a starting structure might lower another site too."]}, "run_times": {"this_property": ["Choice of a supercell: 2 s on 16 vCPUs (AMD EPYC).", "The learned potential PET-OMat, relaxations of a supercell with a vacancy (183 atoms, 3 defect positions): 3.5 min on 16 vCPUs (AMD EPYC).", "r²SCAN+rVV10 relaxation in a fixed cell, 34 runs (3 k-points): from 2.2 min (183 atoms, spin-polarised, 2 steps) to 27 min (183 atoms, spin-polarised, 20 steps) on 16 vCPUs, summing to 3.5 h.", "r²SCAN+rVV10 single point, 45 runs: from 27 s (46 atoms, 48 k-points) to 11 min (183 atoms, 12 k-points, spin-polarised) on 16 vCPUs, summing to 2.7 h.", "r²SCAN+rVV10 single point (46 atoms, 12 k-points): 20 s on 4 vCPUs (Intel Xeon).", "Together these used 101 vCPU-hours.", "Its runs, timed or not, include those on the perfect crystal, but not any shared ones behind its element's energy."]}}